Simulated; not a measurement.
{"formula": "LiCa2NpN4", "space_group": "I4/mmm", "property": "relaxed structure and formation energy", "method": {"name": "r²SCAN", "program": "dft", "known_error": "On compounds of Pa to Cm in our tests, with or without rVV10, it missed over 50 measured formation enthalpies by 0.07 to 0.08 eV per atom and 147 volumes by 2.2% on average."}, "notes": ["A learned potential took the relaxation's first steps, and DFT finished it. No distortion of lower symmetry was looked for, except any that an order of spins or orbitals brings, so the crystal may be unstable against one.", "The values with spin–orbit coupling rest on a further run, with no atom moved. All the others leave it out. With Pa to Cm we haven't tested the coupling's effect on the formation energy against measurement, and it can differ much between functionals and between programs.", "The hull is built from a list of measured and predicted phases of these elements, in the same method. Most of those were relaxed by a learned potential and then loosely by DFT, which in a few left the potential's cell as it was.", "In our tests the cohesive energies of Th to Cm missed by up to 1 eV per atom.", "A label such as N1 counts that element's sites, in the structure's order.", "The formation energy is relative to bcc Li, fcc Ca, α-Np and N₂ molecules.", "Our list of phases has no other structure of this formula, so none was compared.", "Neptunium has no stable isotope, so this crystal is radioactive.", "Its two gaps alone don't show whether spin–orbit coupling has inverted the bands.", "With spin–orbit coupling a gap in r²SCAN is usually too narrow, unless the bands are inverted, so it needn't be nearer the real one than the gap without."], "caution": "Some of these results are doubtful; see the notes after them.", "structure": {"cell": {"a": 4.583, "c": 10.288}, "sites": [["Li", "2a", 0, 0, 0], ["Ca", "4d", 0, 0.5, 0.25], ["Np", "2b", 0, 0, 0.5], ["N", "4c", 0, 0.5, 0], ["N", "4e", 0, 0, 0.3124]], "relaxed_in": "r²SCAN", "before_relaxation": {"source": "a calculated one from the Alexandria database", "space_group": "I4/mmm", "cell": {"a": 4.589, "c": 10.455}, "sites": [["Li", "2a", 0, 0, 0], ["Ca", "4d", 0, 0.5, 0.25], ["Np", "2b", 0, 0, 0.5], ["N", "4c", 0, 0.5, 0], ["N", "4e", 0, 0, 0.3125]]}}, "values": {"formation_energy_eV_per_atom": -1.198, "energy_above_hull_meV_per_atom": 63, "cohesive_energy_eV_per_atom": 4.86, "band_gap_eV": 0.31, "gap_is_direct": true, "least_direct_gap_eV": 0.31, "density_g_per_cm3": 5.84, "volume_Å3_per_atom": 13.51, "magnetic_order": "none", "formation_energy_with_spin_orbit_eV_per_atom": -1.228, "band_gap_with_spin_orbit_eV": 0.13, "least_direct_gap_with_spin_orbit_eV": 0.13, "dimensions_of_bonding": 3, "is_polar": false, "nearest_neighbours_Å": {"Np–N": 1.93, "Li–N": 2.29, "Ca–N": 2.38}, "neighbours": {"Li": "4 N at 2.29 Å [LiN₄ square]", "Ca": "6 N (4 at 2.38 and 2 at 2.57 Å)", "Np": "6 N (2 at 1.93 and 4 at 2.29 Å, the nearest two 180° apart) [NpN₆ octahedron, uneven bonds]", "N1": "2 Li at 2.29 Å, 2 Np at 2.29 Å and 2 Ca at 2.57 Å", "N2": "1 Np at 1.93 Å and 4 Ca at 2.38 Å"}, "shortest_distances_of_other_pairs_Å": {"Li–Np": 3.24, "Ca–Ca": 3.24, "Li–Ca": 3.44, "Ca–Np": 3.44}, "lowest_mixture_of_other_formulas": [{"formula": "Ca3NpN4", "space_group": "P2/c", "share_of_atoms": 0.667, "formation_energy_eV_per_atom": -1.419, "structure_is_from": "Alexandria"}, {"formula": "Li3NpN3", "space_group": "Pm-3m", "share_of_atoms": 0.292, "formation_energy_eV_per_atom": -1.077, "structure_is_by_analogy": true}, {"formula": "N2", "space_group": "Pa-3", "share_of_atoms": 0.042, "formation_energy_eV_per_atom": -0.016, "structure_is_from": "the Materials Project"}], "energy_above_that_mixture_meV_per_atom": 63}, "notes_on_the_results": {"notes": ["With a gap as narrow as this crystal's, r²SCAN can put the wrong valley lowest, as it does in Ge.", "Through its 4 N, Li shares edges with 4 Np, and corners with 4 Li (Li–N–Li 180°) and 8 Ca. Through its 6 N, Ca shares edges with 4 Ca and 4 Np, and corners with 4 Li and 6 Ca (Ca–N–Ca 149 to 180°). Through its 6 N, Np shares edges with 4 Li and 8 Ca, and corners with 4 Np (Np–N–Np 180°).", "No moments survive from a start with parallel spins.", "The band gap is direct, at the zone-boundary point k = (0.5, 0.5, 0). Here k is in the reciprocal axes of the conventional cell.", "In r²SCAN, a gap as narrow as this crystal's is often half the real one, or less."]}, "run_times": {"relaxation_and_ground_state": ["The learned potential PET-OMat, first guess at the structure, which DFT may not use (8 atoms): 9 s on 4 vCPUs (AMD EPYC).", "r²SCAN single point, 7 runs (8 atoms): from 4 s (128 k-points, spin-polarised, light settings) to 14 s (75 k-points, spin-polarised) on 4 vCPUs (AMD EPYC), summing to 50 s.", "r²SCAN relaxation (8 atoms, 200 k-points, 7 steps): 35 s on 4 vCPUs (Intel Xeon).", "r²SCAN single point with band energies, 2 runs (8 atoms, 200 k-points): 5 s (bands at 4 k-points) and 8 s (bands at 114 k-points) on 4 vCPUs (AMD EPYC).", "r²SCAN+SOC single point with band energies (8 atoms, 128 k-points, bands at 9 k-points): 19 s on 4 vCPUs (AMD EPYC).", "r²SCAN+SOC single point with band energies (8 atoms, 128 k-points, with a search for the band edges over many further k-points): 25 s on 16 vCPUs (Intel Xeon).", "Together these used 15 vCPU-minutes."]}}